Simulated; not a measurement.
{"formula": "PrNi2Sn2", "space_group": "I4/mmm", "property": "electric field gradients and quadrupole couplings", "method": {"name": "r²SCAN", "program": "our DFT code", "known_error": "In our tests on 74 crystals, 83 quadrupole couplings of various elements lay typically 10% from the measured ones, and within 25% four times in five, though small ones can be far off."}, "notes": ["The gradients are for atoms at rest. Vzz is the tensor's principal value of largest size. A coupling is the size of eQVzz/h, for the isotope's tabulated quadrupole moment Q (Stone, IAEA, INDC(NDS)-0833, 2021).", "Spin–orbit coupling is left out, which can move the gradients at and beside Sn. In our tests it moved some heavy elements' by next to nothing, and Bi's in Bi₂Se₃ by over half.", "The gradient at Ni is less sure than the known error says. In our repeats of gradients over 0.3 × 10²¹ V/m² that passed our other checks, our DFT code's and VASP's sizes differed by over a quarter at 17 of 48 sites of Ni and 12 of 44 of Ir, against 4% of all others.", "In our tests on five metals of lanthanides with 4f in the core, each relaxed in both codes, our DFT code's and VASP's gradients at atoms other than the lanthanide and Pt differed by up to a quarter, and small ones and their asymmetries by more.", "Any hyperfine field from the 4f moments of Pr is left out.", "The remaining notes are on the crystal's structure and ground state.", "A real form can lie above another if it is made at high pressure or temperature. DFT can also misrank two forms, as r²SCAN puts rutile above anatase, and hcp Co above bcc.", "Pr is calculated as trivalent, with its 4f electrons held in the core, so their moment and levels are left out. Its PAW file is pslibrary's, regenerated with an added f projector that was set by agreement with VASP.", "The ground state's values with spin–orbit coupling are our DFT code's without it, plus the changes that VASP finds in r²SCAN, since our DFT code can't add it with our PAW files that hold 4f electrons in the core."], "caution": "Some of these results are doubtful; see the notes after them.", "structure": {"cell": {"a": 4.427, "c": 10.414}, "sites": [["Pr", "2a", 0, 0, 0], ["Ni", "4d", 0, 0.5, 0.25], ["Sn", "4e", 0, 0, 0.3616]], "relaxed_in": "r²SCAN", "starting_structure": "a calculated one from the Materials Project"}, "values": {"sites": {"Pr": {"Vzz_1e21_V_per_m2": null}, "Ni": {"Vzz_1e21_V_per_m2": 0.1, "asymmetry": 0.0, "Vzz_axis": "along c", "isotope": "61Ni", "quadrupole_coupling_size_MHz": 0.384, "highest_NQR_line_MHz": 0.192}, "Sn": {"Vzz_1e21_V_per_m2": 13.3, "asymmetry": 0.0}}}, "ground_state": {"method": "r²SCAN", "program": "our DFT code", "energy_above_hull_meV_per_atom": 45, "magnetic_order_without_4f_moments": "none"}, "notes_on_the_results": {"notes": ["In 10²¹ V/m², Vzz comes out as −2.34 (asymmetry 0.00) at Pr. That isn't given as a value, since the 4f electrons are frozen as a round shell, which leaves out their own gradient.", "By Löwdin's projections, Ni's d orbitals hold 8.97 electrons, and dxy + dx²−y² − (dxz + dyz)/2 − dz² is +0.01, with z along the axis of Vzz. These counts move charge from anions to cations, so they compare only between sites with like neighbours, and to about 0.03 electron. A positive imbalance makes Vzz more positive, but uneven p orbitals, which aren't counted, often outweigh it.", "At Sn, a coarser mesh of k-points may change the gradient by up to a quarter, or by 0.04 × 10²¹ V/m² where it is small.", "The remaining notes are on the crystal's structure and ground state.", "The crystal lies 45 meV per atom above another structure of this formula, one built by analogy with a form of NdNi₂Sn₂, in space group P4/nmm."]}, "run_times": {"this_property": ["Our DFT code, r²SCAN single point with electric field gradients, 2 runs (5 atoms): 20 s (1,944 k-points) and 37 s (4,000 k-points) on 4 vCPUs (AMD EPYC).", "Our DFT code, r²SCAN single point (5 atoms, 864 k-points): 16 s on 4 vCPUs (AMD EPYC).", "Together these used 4.9 vCPU-minutes."]}}